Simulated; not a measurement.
{"formula": "CdP2", "space_group": "Pna2_1", "property": "point defect", "of": {"defect": "Se on P's site", "site": ["P", "4a", 0.0065, 0.726, 0.1489]}, "method": {"name": "HSE06 supercell at one k-point, with the atoms held where r²SCAN left them after a search in PBEsol, and corrected for its size", "program": "VASP 6.6.1, with our DFT code for the band gap and the permittivities, and pydefect 0.10.1 for the correction", "known_error": "Twenty donors' levels were 0.13 eV from measured ones on average, but the eight deeper than 0.1 eV were 0.3 off and the worst 1.2."}, "notes": ["Charges from +1 to −1 were calculated, in a supercell of 48 atoms whose images lie 10.9 Å apart. There, at one mean-value k-point, away from Γ, VASP relaxed eleven defect structures with PBEsol, and then, with r²SCAN, the best at each charge that the defect held. A relaxation stops, often at its first step in the second functional, once it is predicted to gain under 4 meV more in the first or 8 meV in the second, and that gain is counted. One that runs out of steps may have up to 50 meV left. The size correction (after Kumagai and Oba) uses a static permittivity of 10.4 to 11.0 by axis. Of two sites it is on the one that is lowest at a charge of +1, by 0.09 eV in PBEsol. Its other charges were started only there, and on another site its levels may differ.", "Only the nearest neighbours are listed, so longer bonds may be left out.", "The remaining notes are on the crystal's structure and ground state.", "The gap in r²SCAN is typically 20 to 30% too narrow, by our tests."], "caution": "Some of these results are doubtful; see the notes after them.", "structure": {"cell": {"a": 9.931, "b": 5.434, "c": 5.202}, "sites": [["Cd", "4a", 0.1522, 0.1009, 0], ["P", "4a", 0.0065, 0.726, 0.1489], ["P", "4a", 0.12, 0.4409, 0.3456]], "relaxed_in": "r²SCAN", "starting_structure": "a measured one from the Crystallography Open Database"}, "values": {"host_band_gap_eV": 2.11, "stable_charges": [1, -1], "further_charges_may_be_stable": true, "transition_levels": [{"charges": "+1/-1", "above_valence_band_eV": 1.53, "below_conduction_band_eV": 0.59}]}, "ground_state": {"method": "r²SCAN", "program": "our DFT code", "energy_above_hull_meV_per_atom": 0, "magnetic_order": "none"}, "notes_on_the_results": {"notes": ["VASP then ran HSE06 on three of the defect's structures and on the perfect cell, with the atoms held. Those are the states that were stable in r²SCAN or might become so, and the hybrid hasn't tested any other charge. The valence-band top is the perfect cell's highest level, moved by r²SCAN's step from its k-point to the true top, and the gap of 2.1 eV is HSE06's by our DFT code.", "As the Fermi level rises through the gap, the defect's charge goes from +1 to −1. (+1/−1) lies 1.53 eV above the valence-band top and 0.59 eV below the conduction-band bottom. It takes more than one electron at once, but there the charge 0 lies 0.06 eV higher, so near that a negative U isn't shown.", "Counting from the valence-band top, the study from r²SCAN's energies, in the same gap, has (+1/−1) at 1.44 eV.", "At a charge of +1, it has 2 P at 2.29 to 2.34 Å, where P had 2 P at 2.17 to 2.21 Å and 2 Cd at 2.59 to 2.62 Å. At a charge of −1, it has 1 P at 2.28 Å and 2 Cd at 2.67 to 2.72 Å, where P had 2 P at 2.17 to 2.21 Å and 2 Cd at 2.59 to 2.62 Å, and one P atom has moved 1.4 Å away from the defect's site.", "Another form of this crystal is 1 meV per atom lower, so this one may be unstable to a distortion that this supercell can't hold."]}, "run_times": {"this_property": ["Our DFT code, r²SCAN single point (12 atoms, 36 k-points): 11 s on 4 vCPUs (AMD EPYC).", "Our DFT code, HSE06 single point with band energies (12 atoms, 54 k-points, bands at 8 k-points): 2.1 min on 16 vCPUs (AMD EPYC).", "Our DFT code, r²SCAN single point with band energies (12 atoms, 64 k-points, bands at 4 k-points): 14 s on 4 vCPUs (AMD EPYC).", "Our DFT code, r²SCAN DFPT Γ-point phonons, permittivity and Born charges with their ground state (12 atoms, 75 k-points, 75-point k-mesh for the density and further k-points of its own for the field's response): 48 s on 16 vCPUs (AMD EPYC).", "pydefect, finite-size charge corrections, 12 runs: 2 s each on 4 vCPUs (AMD EPYC), summing to 24 s.", "Its runs, timed or not, include those on the perfect crystal, and the semilocal search for the defect's structures."]}}